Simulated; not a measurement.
{"formula": "C11H15ClN4O2", "space_group": "P-1", "property": "relaxed structure and formation energy", "method": {"name": "r²SCAN+rVV10", "program": "dft", "known_error": "On molecular and organic crystals with hydrogen in our tests, none with a Hubbard U, it put 14 formation energies 0.1 eV per atom below their measured enthalpies, and made volumes 5% too small, on average. Its competing phases and elements may have used any of our builds. Put on one zero, their energies agreed within 0.13 meV per atom in nine of ten, but about one magnetic run in fifty ended in another state."}, "notes": ["The hull is built from a list of measured and predicted phases of these elements, in the same method. Most of those were relaxed by a learned potential and then loosely by DFT, which in a few left the potential's cell as it was.", "The formation energy leaves out zero-point energy, which matters with so much hydrogen.", "The cohesive energy is relative to free atoms, and not to free molecules.", "An organic compound can lie far above the hull and still keep, since its bonds change only over high barriers.", "The groups are judged by their atoms' distances, and leave out bonds to metals.", "A label such as C1 counts that element's sites, in the structure's order.", "The formation energy is relative to graphite, H₂ molecules, O₂ molecules, N₂ molecules and Cl₂ molecules.", "Our list of phases has no other structure of this formula, so none was compared.", "In a crystal of molecules, the gap in r²SCAN+rVV10 was typically 35 to 45% narrower than by G₀W₀ in our tests."], "structure": {"cell": {"a": 5.029, "b": 9.362, "c": 12.948, "alpha": 73.23, "beta": 80.97, "gamma": 88.92}, "sites": [["C", "2i", 0.0133, 0.102, 0.2651], ["C", "2i", 0.0615, 0.9759, 0.35], ["C", "2i", 0.2527, 0.998, 0.4127], ["C", "2i", 0.2931, 0.7716, 0.1271], ["C", "2i", 0.3004, 0.2438, 0.3182], ["C", "2i", 0.2929, 0.6446, 0.2326], ["C", "2i", 0.3217, 0.4696, 0.863], ["C", "2i", 0.3289, 0.3441, 0.9679], ["C", "2i", 0.3989, 0.5029, 0.2068], ["C", "2i", 0.419, 0.6054, 0.6172], ["C", "2i", 0.4281, 0.2013, 0.9427], ["H", "2i", 0.0905, 0.6221, 0.28], ["H", "2i", 0.1303, 0.3263, 0.0186], ["H", "2i", 0.1498, 0.7443, 0.0795], ["H", "2i", 0.18, 0.4383, 0.8166], ["H", "2i", 0.2274, 0.6595, 0.6293], ["H", "2i", 0.222, 0.8732, 0.147], ["H", "2i", 0.2508, 0.573, 0.8798], ["H", "2i", 0.2607, 0.4666, 0.1617], ["H", "2i", 0.2871, 0.1637, 0.8988], ["H", "2i", 0.3082, 0.9042, 0.4766], ["H", "2i", 0.3805, 0.4872, 0.6299], ["H", "2i", 0.4194, 0.6789, 0.2831], ["H", "2i", 0.4331, 0.112, 0.0186], ["H", "2i", 0.4652, 0.3764, 0.0161], ["H", "2i", 0.4815, 0.3453, 0.4663], ["O", "2i", 0.0163, 0.7313, 0.4505], ["O", "2i", 0.2587, 0.1859, 0.6651], ["N", "2i", 0.0675, 0.1679, 0.6205], ["N", "2i", 0.1309, 0.2309, 0.2491], ["N", "2i", 0.3697, 0.1275, 0.3994], ["N", "2i", 0.408, 0.3781, 0.306], ["Cl", "2i", 0.1972, 0.9031, 0.8279]], "relaxed_in": "r²SCAN+rVV10", "before_relaxation": {"source": "a measured one from the Crystallography Open Database", "space_group": "P-1", "cell": {"a": 5.116, "b": 9.43, "c": 13.24, "alpha": 73.06, "beta": 81.36, "gamma": 89.63}, "sites": [["C", "2i", 0.0225, 0.1013, 0.2676], ["C", "2i", 0.0676, 0.9774, 0.3514], ["C", "2i", 0.2538, 1, 0.4131], ["C", "2i", 0.3055, 0.7695, 0.1283], ["C", "2i", 0.3073, 0.244, 0.3178], ["C", "2i", 0.3076, 0.6434, 0.2317], ["C", "2i", 0.3195, 0.4699, 0.8628], ["C", "2i", 0.3274, 0.3445, 0.966], ["C", "2i", 0.4076, 0.5023, 0.2065], ["C", "2i", 0.4112, 0.6052, 0.6201], ["C", "2i", 0.4221, 0.2025, 0.9415], ["H", "2i", 0.1265, 0.6239, 0.2727], ["H", "2i", 0.1484, 0.3258, 0.0089], ["H", "2i", 0.1745, 0.7441, 0.0877], ["H", "2i", 0.1889, 0.4432, 0.8226], ["H", "2i", 0.2474, 0.6571, 0.6305], ["H", "2i", 0.2505, 0.8613, 0.1461], ["H", "2i", 0.2632, 0.5617, 0.8804], ["H", "2i", 0.2815, 0.472, 0.165], ["H", "2i", 0.294, 0.1679, 0.9038], ["H", "2i", 0.2969, 0.9174, 0.4682], ["H", "2i", 0.3691, 0.4997, 0.6327], ["H", "2i", 0.4236, 0.673, 0.2762], ["H", "2i", 0.4323, 0.124, 0.0091], ["H", "2i", 0.4481, 0.3746, 0.0086], ["H", "2i", 0.4977, 0.3523, 0.4533], ["O", "2i", 0.0215, 0.7324, 0.4494], ["O", "2i", 0.2513, 0.1857, 0.6623], ["N", "2i", 0.0624, 0.1676, 0.6194], ["N", "2i", 0.1397, 0.2306, 0.2498], ["N", "2i", 0.3726, 0.1293, 0.399], ["N", "2i", 0.4164, 0.3779, 0.3045], ["Cl", "2i", 0.1865, 0.9052, 0.8232]]}}, "values": {"formation_energy_eV_per_atom": -0.124, "energy_above_hull_meV_per_atom": 313, "cohesive_energy_eV_per_atom": 4.55, "band_gap_eV": 2.29, "gap_is_direct": false, "least_direct_gap_eV": 2.3, "density_g_per_cm3": 1.56, "volume_Å3_per_atom": 8.73, "magnetic_order": "none", "covalent_groups_of_non_metals_per_formula_unit": {"C11H15ClN4O2": 1}, "dimensions_of_bonding": 0, "is_polar": false, "nearest_neighbours_Å": {"C–H": 1.09, "O–N": 1.23, "C–N": 1.3, "C–C": 1.41, "C–Cl": 1.73}, "neighbours": {"C1": "1 N at 1.30 Å, 1 C at 1.41 Å (N–C–C 122°) and 1 Cl at 1.73 Å", "C2": "2 C at 1.41 Å and 1 N at 1.43 Å", "C3": "1 H at 1.09 Å, 1 N at 1.31 Å and 1 C at 1.41 Å (N–C–C 124°)", "C4, C6, C7, C8 and C11": "2 H at 1.09 to 1.10 Å (106 to 107° apart) and 2 C at 1.52 to 1.53 Å (C–C–C 110 to 112°)", "C5": "3 N (1 at 1.34 and 2 at 1.36 Å)", "C9": "1 H at 1.09 Å, 1 N at 1.47 Å and 2 C at 1.53 Å", "C10": "3 H at 1.09 Å and 1 N at 1.46 Å", "H1, H2, H3, H4, H5, H6, H7, H8, H9, H10, H11, H12, H13, H14 and H15": "1 C at 1.09 to 1.10 Å", "O1 and O2": "1 N at 1.23 Å", "N1": "2 O at 1.23 Å (123° apart) and 1 C at 1.43 Å", "N2 and N3": "2 C at 1.30 to 1.36 Å (116 to 119° apart)", "N4": "3 C (1 at 1.34, 1 at 1.46 and 1 at 1.47 Å)", "Cl": "1 C at 1.73 Å"}, "lowest_mixture_of_other_formulas": [{"formula": "C", "share_of_atoms": 0.318}, {"formula": "NH3·H2O", "space_group": "Pbca", "share_of_atoms": 0.212, "formation_energy_eV_per_atom": -0.675}, {"formula": "NH4Cl", "space_group": "P-43m", "share_of_atoms": 0.182, "formation_energy_eV_per_atom": -0.706, "structure_is_from": "the Materials Project"}, {"formula": "NH4CH2O2N", "space_group": "Ibam", "share_of_atoms": 0.167, "formation_energy_eV_per_atom": -0.731, "structure_is_from": "the Materials Project"}, {"formula": "NH3", "space_group": "P2_13", "share_of_atoms": 0.121, "formation_energy_eV_per_atom": -0.365, "structure_is_from": "the Materials Project"}], "energy_above_that_mixture_meV_per_atom": 313}, "measured": ["Measured at 120 K: a = 5.116 Å, b = 9.430 Å, c = 13.240 Å, α = 73.06°, β = 81.36° and γ = 89.63° (Lee et al., The Journal of organic chemistry, 2015; COD 4031290). The relaxed volume is 4.5% smaller. In the measured cell, the relaxed fractional coordinates put every atom but H within 0.09 Å of its measured place, and every H within 0.20 Å. A measured place of H is often rough, above all where it was found with X-rays, which hardly see H and put it too near the atom that it is bonded to."], "notes_on_the_results": {"notes": ["DFT reaches this structure both by itself and after a learned potential has taken the relaxation's first steps. No distortion of lower symmetry was looked for, except any that an order of spins or orbitals brings, so the crystal may be unstable against one.", "The strongest bonds, judged by their lengths, form separate C₁₁H₁₅O₂N₄Cl groups, and the shortest contact between those is H–H at 2.17 Å. Between atoms other than H it is O–N at 3.08 Å.", "No moments survive from a start with parallel spins.", "The band gap is indirect, from the zone-boundary point k = (0.5, −0.5, 0) to the zone-boundary point k = (0.5, 0.5, 0.5). At their nearest, the two edges' k-points lie 0.26 Å⁻¹ apart. The least direct gap lies at the zone-boundary point k = (0.5, −0.5, 0). Here k is in the reciprocal axes of the conventional cell."]}, "run_times": {"relaxation_and_ground_state": ["The learned potential PET-MAD, first guess at the structure, which DFT may not use (66 atoms): 58 s on 4 vCPUs (AMD EPYC).", "r²SCAN+rVV10 single point, 2 runs (66 atoms, spin-polarised): 17 s (20 k-points) and 19 s (16 k-points) on 16 vCPUs (Intel Xeon).", "r²SCAN+rVV10 relaxation, 5 runs (66 atoms): from 15 s (20 k-points, 2 steps) to 53 s (16 k-points, 14 steps) on 16 vCPUs (Intel Xeon), summing to 2.7 min.", "r²SCAN+rVV10 single point with band energies, 2 runs (66 atoms, 20 k-points): 24 s (bands at 29 k-points) and 61 s (bands at 82 k-points) on 16 vCPUs (Intel Xeon).", "Together these used 79 vCPU-minutes."]}}